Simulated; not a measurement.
{"formula": "KMgAsO4·6H2O", "space_group": "Pmn2_1", "property": "Seebeck coefficient against doping and temperature", "of": {"carriers": "electrons"}, "method": {"name": "Boltzmann equation at a constant relaxation time, on HSE06's bands with spin–orbit coupling, as our own script fitted them to its levels and r²SCAN's", "program": "The DFT code and BoltzTraP2 26.3.1", "known_error": "In our only tests with gaps over 1 eV in r²SCAN, on three oxides and TiCoSb, whose gaps reach 2.2 eV, it fell short of all 14 measured coefficients, typically by a third. Our checks add no k-points between the lines that a note describes, so a value can occasionally be off by several times what they show, above all where many bands cross near an edge, as in a supercell."}, "notes": ["Each mass is that of one parabolic band with as many electrons and the same conductivity or Seebeck coefficient.", "The values without an axis are for grains of all orientations side by side.", "While one sign of carrier conducts, the coefficient depends on how the relaxation time changes with energy, and not on its length. The second set of values has scattering in proportion to the density of states, which in doped crystals missed measurements by more, nearly always falling short, and sometimes had the wrong sign.", "The highest power factor is sought among the dopings of 10¹⁷ to 10²¹ per cm³ that give the coefficient the carriers' own sign, and leave the Fermi level within 0.5 eV of the gap.", "Doping only moves the Fermi level in the static crystal's bands, which is crude at 10²¹ per cm³. Phonon drag and polarons are left out, and whether the crystal can be so doped or so heated isn't calculated.", "The remaining notes are on the crystal's structure and ground state.", "The gap in r²SCAN+rVV10 is typically 20 to 30% too narrow, by our tests."], "structure": {"cell": {"a": 7.19, "b": 6.21, "c": 10.773}, "sites": [["K", "2a", 0, 0.0976, -0.0052], ["Mg", "2a", 0, 0.1382, 0.3254], ["H", "4b", 0.1016, 0.7937, 0.4681], ["H", "4b", 0.1113, 0.4905, 0.1968], ["H", "4b", 0.1812, 0.8937, 0.6961], ["H", "4b", 0.1846, 0.6647, 0.9147], ["H", "4b", 0.1899, 0.2905, 0.5293], ["H", "4b", 0.2446, 0.865, 0.2054], ["As", "2a", 0, 0.501, 0.7235], ["O", "2a", 0, 0.3975, 0.2067], ["O", "2a", 0, 0.505, 0.8803], ["O", "2a", 0, 0.7542, 0.6654], ["O", "2a", 0, 0.8305, 0.4134], ["O", "4b", 0.1928, 0.3741, 0.6712], ["O", "4b", 0.2042, 0.0182, 0.2107], ["O", "4b", 0.2138, 0.2377, 0.4431]], "relaxed_in": "r²SCAN+rVV10", "starting_structure": "a calculated one from the Materials Project"}, "values": {"net_doping_per_cm3": [1e+18, 1e+19, 1e+20, 1e+21], "seebeck_coefficient_microvolt_per_K": {"300 K": [-410, -218, -71, null], "600 K": [-499, -304, -128, null], "900 K": [-553, -356, -171, null]}, "seebeck_coefficient_with_scattering_by_density_of_states_microvolt_per_K": {"300 K": [-365, -178, -47, null], "600 K": [-453, -259, -92, null], "900 K": [-504, -308, -128, null]}, "seebeck_coefficient_by_axis_microvolt_per_K": {"a": {"300 K": [-409, -218, -71, null], "600 K": [-500, -304, -128, null], "900 K": [-553, -356, -172, null]}, "b": {"300 K": [-409, -218, -71, null], "600 K": [-499, -303, -128, null], "900 K": [-552, -355, -170, null]}, "c": {"300 K": [null, null, -71, null], "600 K": [-499, -304, -128, null], "900 K": [-553, -356, -171, null]}}, "conductivity_over_relaxation_time_1e18_per_ohm_m_s": {"300 K": [0.053, 0.53, 5.2, null], "600 K": [0.052, 0.52, 5.1, null], "900 K": [0.051, 0.51, 5.0, null]}, "conductivity_over_relaxation_time_by_axis_1e18_per_ohm_m_s": {"a": {"300 K": [0.055, 0.54, 5.3, null], "600 K": [0.053, 0.53, 5.2, null], "900 K": [0.052, 0.52, 5.1, null]}, "b": {"300 K": [0.052, 0.52, 5.0, null], "600 K": [0.051, 0.5, 4.9, null], "900 K": [0.049, 0.49, 4.8, null]}, "c": {"300 K": [null, null, 5.2, null], "600 K": [0.053, 0.53, 5.1, null], "900 K": [0.051, 0.51, 5.0, null]}}, "fermi_level_above_the_conduction_band_bottom_eV": {"300 K": [-0.06, 0.01, 0.14, null], "600 K": [-0.17, -0.04, 0.13, null], "900 K": [-0.3, -0.12, 0.1, null]}, "conductivity_mass_in_electron_masses": {"300 K": [0.53, 0.53, 0.55, null], "600 K": [0.54, 0.54, 0.55, null], "900 K": [0.55, 0.55, 0.56, null]}, "seebeck_mass_in_electron_masses": {"300 K": [0.52, 0.52, 0.53, null], "600 K": [0.52, 0.52, 0.53, null], "900 K": [0.53, 0.53, 0.53, null]}, "highest_power_factor_over_relaxation_time_1e10_W_per_m_K2_s": {"300 K": 3.0, "600 K": 8.3, "900 K": 15}, "doping_at_that_power_factor_per_cm3": {"300 K": 3e+19, "600 K": 9e+19, "900 K": 2e+20}, "seebeck_coefficient_at_that_power_factor_microvolt_per_K": {"300 K": -129, "600 K": -135, "900 K": -134}, "gap_of_these_bands_eV": 5.97}, "ground_state": {"method": "r²SCAN+rVV10", "program": "dft", "energy_above_hull_meV_per_atom": 22, "magnetic_order": "none"}, "notes_on_the_results": {"notes": ["The bands are r²SCAN's, corrected by a fit to HSE06's own levels at 35 k-points. Near the edges the fit misses a point that is left out of it by about 3 meV, on average.", "The bands have a gap of 5.97 eV, against a gap of 4.78 eV in r²SCAN with spin–orbit coupling.", "Within 0.3 eV of their bottom, the conduction bands have minima at Γ (one valley).", "The sums count the calculated bands' states within 1.2 eV of the band edges, with BoltzTraP2's limit on the Fermi function's argument (fd._FD_XMAX) set to 60. For the second set, our script finds the mean squared velocity at each energy in bins of 0.005 meV, on up to eight randomly shifted k-meshes.", "BoltzTraP2 interpolated the bands from 205 k-points that symmetry leaves distinct, and misses further points near the edges by about 2 meV. The crystal's lattice planes lie up to 10.8 Å apart, so each k-point near a band edge was put on a line of 12 across the zone, at right angles to those planes. As a check, the sums were repeated with lines of half as many, and with a Fourier series that is smoother from one line to the next, each time with other random shifts. That changes the given tables of Seebeck coefficients and conductivities by 5% or less, with a coefficient's size taken as at least 86 μV/K and at most 500. Any that it changes by over 5%, or doesn't give, is null, as is an axis's coefficient wherever its conductivity is. So is any mass or power factor that rests on one, or itself changes by over 10%, or whose best doping isn't settled.", "A Seebeck coefficient is also null where the Fermi level would lie over 0.5 eV beyond the gap, which wasn't calculated."]}, "run_times": {"this_property": ["r²SCAN single point (50 atoms, 24 k-points): 24 s on 4 vCPUs (AMD EPYC).", "r²SCAN single point (50 atoms, 90 k-points): 22 s on 16 vCPUs (AMD EPYC).", "r²SCAN single point with band energies, 2 runs (50 atoms, 24 k-points): 15 s (bands at 14 k-points) and 29 s (bands at 58 k-points) on 16 vCPUs (AMD EPYC).", "r²SCAN+SOC single point with band energies, 5 runs (50 atoms, 24 k-points): from 29 s (bands at 4 k-points) to 2.9 min (bands at 72 k-points) on 16 vCPUs (Intel Xeon), summing to 7.9 min.", "Gaussian-process model of a hybrid's correction to the bands, 3 runs: 1 to 2 s each on 4 vCPUs (AMD EPYC), summing to 4 s.", "HSE06+SOC single point with band energies, 4 runs (50 atoms, 8 k-points, light settings): from 3.7 min (bands at 6 k-points) to 8.6 min (bands at 9 k-points) on 32 vCPUs (Intel Xeon), summing to 21 min.", "r²SCAN+SOC single point with band energies, 2 runs (50 atoms, 24 k-points, bands at 62 k-points): 2.3 to 4.9 min each on 16 vCPUs (Intel Xeon).", "BoltzTraP2, band interpolation and Boltzmann transport, 3 runs (50 atoms, 42 bands): from 35 s to 42 s (both of those: 205 irreducible k-points) on 4 vCPUs (AMD EPYC), summing to 1.9 min.", "BoltzTraP2, band interpolation and search for valleys (50 atoms, 42 bands, 87 irreducible k-points): 4 s on 4 vCPUs (AMD EPYC).", "Together these used 16 vCPU-hours."]}}